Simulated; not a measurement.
{"formula": "LaCo2B2N", "space_group": "I4/mmm", "property": "electric field gradients and quadrupole couplings", "method": {"name": "r²SCAN", "program": "dft", "known_error": "In our tests on 74 crystals, 83 quadrupole couplings of various elements lay typically 10% from the measured ones, and within 25% four times in five, though small ones can be far off."}, "notes": ["The gradients are for atoms at rest. Vzz is the tensor's principal value of largest size. A coupling is the size of eQVzz/h, for the isotope's tabulated quadrupole moment Q (Stone, IAEA, INDC(NDS)-0833, 2021)."], "caution": "Some of these results are doubtful; see the notes after them.", "values": {"sites": {"La": {"Vzz_1e21_V_per_m2": 1.81, "asymmetry": 0.0, "isotope": "139La", "quadrupole_coupling_size_MHz": 9.03, "highest_NQR_line_MHz": 1.94}, "Co": {"Vzz_1e21_V_per_m2": 4.49, "asymmetry": 0.0, "isotope": "59Co", "quadrupole_coupling_size_MHz": 45.6, "highest_NQR_line_MHz": 9.77}, "B": {"Vzz_1e21_V_per_m2": -0.37, "asymmetry": 0.0, "Vzz_axis": "along c (towards a neighbouring N)", "isotope": "11B", "quadrupole_coupling_size_MHz": 0.363, "highest_NQR_line_MHz": 0.181}, "N": {"Vzz_1e21_V_per_m2": 2.06, "asymmetry": 0.0, "isotope": "14N", "quadrupole_coupling_size_MHz": 1.02, "highest_NQR_line_MHz": 0.763}}}, "structure": {"cell": {"a": 3.659, "c": 9.879}, "sites": [["La", "2a", 0, 0, 0], ["Co", "4d", 0, 0.5, 0.25], ["B", "4e", 0, 0, 0.3492], ["N", "2b", 0, 0, 0.5]], "relaxed_in": "r²SCAN", "starting_structure": "a calculated one, made by putting other elements into a structure from the Materials Project or the Crystallography Open Database and relaxing it with the learned potential PET-OMat"}, "ground_state": {"method": "r²SCAN", "program": "dft", "energy_above_hull_meV_per_atom": 73, "magnetic_order": "none"}, "notes_on_the_results": {"notes": ["By Löwdin's projections, B's p orbital along the axis of Vzz holds 0.84 electrons, and the two across it 0.86 each on average. These counts move charge from anions to cations, so they compare only between sites with like neighbours, and to about 0.03 electron. In our tests an imbalance of under 0.2 electron followed the gradient poorly.", "At La, Co and N, a coarser mesh of k-points may change the gradient by up to a quarter, or by 0.04 × 10²¹ V/m² where it is small."]}, "run_times": {"this_property": ["r²SCAN single point with electric field gradients (6 atoms, 6,561 k-points): 9 s on 16 vCPUs (AMD EPYC).", "r²SCAN single point with electric field gradients (6 atoms, 3,087 k-points): 18 s on 4 vCPUs (AMD EPYC).", "r²SCAN single point (6 atoms, 1,600 k-points): 14 s on 4 vCPUs (AMD EPYC).", "Together these used 4.5 vCPU-minutes."]}}